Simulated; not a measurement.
{"step": "cyclo[CH2CH2CH2CH2CH]* → cyclo[CH2CH2CH2CHCH]* + H*", "face": "Mo₃Si(110)", "about": "Part of a network of reactions for the thermal atomic layer deposition of Mo3Si on itself. The slab was cut from the crystal at rev-vdW-DF2's lattice (a = 4.891 Å), and is 6.7 Å thick, with its lowest 44% of atoms held and Si outermost. In rev-vdW-DF2 it had the lowest surface energy of 15 endings of 5 low-index faces that aren't polar, each in its smallest cell, at chemical potentials midway between those of the film's equilibria with its two neighbouring solids. In rev-vdW-DF2's tests of this slab with Cl, CO and an adatom, a finer k-mesh than the energies' moved an energy of adsorption by up to 0.008 eV (0.5%), a wider cell (where the site was the same) by 0.005 eV (0.3%), and more held layers by 0.05 eV (3.1%), where the percentages are of those energies' mean size.", "method": "Plane-wave PAW DFT in our DFT code. rev-vdW-DF2 made the structures and vibrations, from starts that learned potentials proposed, and r²SCAN+rVV10, optB88-vdW and RPBE are single points on those structures. optB88-vdW is close kin to rev-vdW-DF2, so their agreement shows little, and RPBE has no dispersion, so it binds large fragments too weakly. A star marks what is adsorbed. Each fragment is alone in its cell on a clean face, where a film that grows is crowded and rough. Energies are electronic, with no zero-point energy unless they say so. The slab is Mo48Si24, with its lowest 32 atoms held, in a cell of 1.35 nm² by 25 Å, with a dipole correction. Its k-mesh is 2×2 shifted for structures and 3×3 shifted for energies, which are extrapolated from a Gaussian smearing of 0.2 eV. Each energy had a search for lower electronic states. rev-vdW-DF2's also tested for a magnet, and the other methods have spin only where it found one. Wavenumbers are with the slab held still, so by the reduced mass the stretch of a bond to one of its atoms is too low, by up to about half where that atom is much the lighter. Reactants and products are each at their lowest found, and apart, from runs that aren't among those timed here. Atoms count as bonded within 1.22 times the sum of their covalent radii plus 0.1 Å, and hollows of different stacking aren't told apart.", "search": "The learned potential PET-MAD began 18 scans and 40 guesses with the bonds half made, and refined the lowest, which it also tried at 24 other places. Another learned potential climbed from 32 copies of the lowest tops. DFT tried 4 of the lowest paths, and a lower one may exist. Moves between sites and conformers are taken to be faster than the step. One calculator jumped between all these structures, which is the likely cause of any warning on its trajectory's energy.", "known_errors": ["Against 15 barriers of small molecules on Ru, Rh, Ir and NiAl, derived from measurements (three are those of functionals that match molecular beams, one of them RPBE), the mean absolute error was 0.41 eV (46% of the mean size) in rev-vdW-DF2, 0.50 (55%) in r²SCAN+rVV10, 0.35 (39%) in optB88-vdW and 0.16 (18%) in RPBE. On average rev-vdW-DF2 put the 7 from the gas 0.56 eV (77%) too low, the 5 splittings on the surface 0.29 eV (31%) too low and the 3 recombinations 0.28 eV (22%) too high. In rev-vdW-DF2, 29 differences between them of over 0.2 eV (0.87 on average) were 58% off, and 86% had the right sign. So rev-vdW-DF2 missed our pass mark (0.2 eV and 25%, with differences under 50% off and 85% right in sign). RPBE met it. Trends between faces are barely tested. No measured case had a halogen, a precursor or a large ligand, or was on Mo or a silicide.", "A random 162 steps were searched again on PET-MAD alone, about three times as hard and from another seed. In rev-vdW-DF2 its top was over 0.1 eV lower (about 14% of a typical barrier) in 24, and that much higher in 11. Only 10 of the lower ones were converged saddles that lead to the products, and those were at most 0.5 eV lower.", "As a test of the program alone, VASP made r²SCAN+rVV10 single points on the same structures for 1099 steps of smaller fragments without spin. Its barriers differed from our DFT code's by a mean 0.004 eV (0.6% of their mean size), and by at most 0.03."], "outcome": "The top is a saddle that was converged on DFT's forces, with a negative curvature along its mode. DFT relaxations from its two sides gave the structures before and after it. Those could stop at 0.05 eV/Å, so either may be a shelf and no true minimum.", "top_above_the_reactants_eV": {"rev-vdW-DF2": 1.11, "r²SCAN+rVV10": 1.19, "optB88-vdW": 1.19, "RPBE": 1.21, "range": "0.10 eV, 9% of their mean size (0.08 eV without RPBE)"}, "reaction_energy_eV": {"rev-vdW-DF2": 0.67, "r²SCAN+rVV10": 0.71, "optB88-vdW": 0.77, "RPBE": 0.84, "range": "0.17 eV, 23% of their mean size (0.10 eV without RPBE)", "signs": "agree"}, "rates": {"about": "By transition-state theory, at kT/h over the highest in free energy of the top and the two sides, with no tunnelling, diffusion or count of equivalent paths. Where two fragments meet, a constant is per site, and is to be multiplied by both coverages. The adsorbate's atoms vibrate harmonically on a rigid slab, with imaginary modes and those under 50 cm⁻¹ raised to that, which understates the entropy of what is loosely bound.", "°C": [200, 300, 400], "forward": {"rev-vdW-DF2_zero_point_change_to_the_top_eV": -0.16, "rev-vdW-DF2_prefactor_over_the_top_at_300_°C_per_s": "4.6e+12", "log10_rate_constant_per_s": {"rev-vdW-DF2": [2.5, 4.3, 5.6], "r²SCAN+rVV10": [1.7, 3.6, 5.0], "optB88-vdW": [1.6, 3.6, 5.0], "RPBE": [1.4, 3.4, 4.8], "range": [1.1, 0.9, 0.8], "range_without_RPBE": [0.9, 0.7, 0.6]}}, "backward": {"rev-vdW-DF2_zero_point_change_to_the_top_eV": -0.04, "rev-vdW-DF2_prefactor_over_the_top_at_300_°C_per_s": "1.4e+13", "log10_rate_constant_per_s": {"rev-vdW-DF2": [8.8, 9.6, 10.2], "r²SCAN+rVV10": [8.5, 9.4, 10.0], "optB88-vdW": [9.0, 9.8, 10.3], "RPBE": [9.6, 10.2, 10.7], "range": [1.1, 0.8, 0.7], "range_without_RPBE": [0.5, 0.4, 0.3]}}}, "in_rev-vdW-DF2": {"apart": {"cyclo[CH2CH2CH2CH2CH]*": "C to 1 Si", "cyclo[CH2CH2CH2CHCH]*": "C to 1 Mo; C to 1 Mo and 1 Si", "H*": "H to 3 Mo"}, "along_the_path": {"before": {"eV_against_the_top_on_the_structures_mesh": -1.06, "parting_C3–H4_Å": 1.13, "bonded": "C to 1 Si"}, "top": {"eV_against_the_top_on_the_structures_mesh": 0.0, "parting_C3–H4_Å": 1.66, "bonded": "C to 1 Si; C to 1 Mo; H to 1 Mo and 1 Si"}, "after": {"eV_against_the_top_on_the_structures_mesh": -0.21, "parting_C3–H4_Å": 2.39, "bonded": "C to 1 Si; C to 1 Mo; H to 2 Mo and 1 Si"}}, "at_the_top": {"bonds_to_the_slab_Å": {"C1–Si(s)": [1.93], "C3–Mo(s)": [2.45], "H4–Mo(s)": [1.79], "H4–Si(s)": [1.82]}, "own_bonds_Å": {"C1–C3": 1.55, "C3–C6": 1.54, "C6–C9": 1.53, "C1–C12": 1.54, "C9–C12": 1.53}, "bader_charge_e": -0.97, "bader_charges_e": {"C1": -0.58, "C3": -0.2, "C6": 0.04, "C9": 0.04, "C12": 0.04}, "work_function_eV": {"clean": 4.7, "with_it": 4.31}, "d_band_centre_of_the_bonded_atoms_when_clean_eV": -0.28, "largest_move_of_a_slab_atom_Å": 0.16, "wavenumbers_cm-1": "726i 61 79 116 167 226 294 386 491 546 566 668 822 826 859 891 901 976 1008 1029 1035 1097 1126 1159 1177 1209 1238 1264 1278 1284 1410 1417 1432 1653 2812 2908 2912 2929 2942 2949 2951 2991", "structure_Å": "C1 0.00 0.00 1.87; H2 -0.68 -0.85 2.05; C3 1.49 -0.45 1.91; H4 2.69 -1.14 1.00; H5 1.53 -1.48 2.28; C6 2.20 0.53 2.86; H7 2.31 0.06 3.85; H8 3.22 0.80 2.53; C9 1.27 1.74 2.97; H10 1.41 2.41 2.10; H11 1.45 2.35 3.87; C12 -0.13 1.12 2.92; H13 -0.92 1.85 2.68; H14 -0.38 0.68 3.91; Si(s) -0.41 0.57 0.08; Mo(s) 2.04 -0.36 -0.48; Si(s) 3.71 -2.27 -0.02"}}, "run_times": ["a search for a fragment's poses with the learned potential PET-MAD (86 atoms): 473 s on 16 vCPUs (Intel Xeon).", "a search for a step's saddles with the learned potential PET-MAD (86 atoms): 1,635 s on 16 vCPUs (Intel Xeon).", "rev-vdW-DF2 search for a saddle and its ends in our DFT code, with the learned potential PET-MAD choosing the steps, 2 runs (86 atoms): 377 to 1,643 s each on 16 vCPUs (AMD EPYC, Intel Xeon).", "rev-vdW-DF2 relaxation of a slab in our DFT code (72 atoms): 31 s on 16 vCPUs (AMD EPYC).", "rev-vdW-DF2 single point on a slab in our DFT code, with a search for lower electronic states, 3 runs (72 to 86 atoms): 15 to 606 s each on 16 vCPUs (AMD EPYC, Intel Xeon).", "r²SCAN+rVV10 single point on a slab in our DFT code, with a search for lower electronic states, 2 runs (72 to 86 atoms): 108 to 491 s each on 16 vCPUs (AMD EPYC, Intel Xeon).", "optB88-vdW single point on a slab in our DFT code, with a search for lower electronic states, 2 runs (72 to 86 atoms): 43 to 93 s each on 16 vCPUs (AMD EPYC, Intel Xeon).", "RPBE single point on a slab in our DFT code, with a search for lower electronic states, 2 runs (72 to 86 atoms): 35 to 63 s each on 16 vCPUs (AMD EPYC, Intel Xeon).", "searches for saddles and their ends with a learned potential, and not DFT (86 atoms): 6 s on one shared H100.", "rev-vdW-DF2 force constants of an adsorbate by finite differences in our DFT code, 3 runs (86 atoms): 449 to 1,489 s each on 16 vCPUs (AMD EPYC, Intel Xeon)."]}